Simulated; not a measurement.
{"formula": "HfPtCuIn", "space_group": "F-43m", "property": "relaxed structure and formation energy", "method": {"name": "r²SCAN", "program": "dft", "known_error": "On alloys and other crystals with few anions or none in our tests, it missed measured formation enthalpies by 0.05 eV per atom and volumes by 1.5% on average. Its competing phases and elements may have used any of our builds. Put on one zero, their energies agreed within 0.13 meV per atom in nine of ten, but about one magnetic run in fifty ended in another state."}, "notes": ["A learned potential took the relaxation's first steps, and DFT finished it. No distortion of lower symmetry was looked for, except any that an order of spins or orbitals brings, so the crystal may be unstable against one.", "The values with spin–orbit coupling rest on a further run, with no atom moved. All the others leave it out.", "The hull is built from a list of measured and predicted phases of these elements, in the same method. Most of those were relaxed by a learned potential and then loosely by DFT, which in a few left the potential's cell as it was.", "In our tests the cohesive energies of 22 transition metals missed by 0.4 eV per atom on average, and a compound carries its elements' errors in proportion.", "The states at the Fermi level are averaged over about 0.1 eV.", "The formation energy is relative to hcp Hf, fcc Pt, fcc Cu and tetragonal In.", "Our list of phases has no other structure of this formula, so none was compared."], "structure": {"cell": {"a": 6.475}, "sites": [["Hf", "4a", 0, 0, 0], ["Pt", "4c", 0.25, 0.25, 0.25], ["Cu", "4d", 0.75, 0.75, 0.75], ["In", "4b", 0.5, 0.5, 0.5]], "relaxed_in": "r²SCAN", "before_relaxation": {"source": "a calculated one from the Alexandria database", "space_group": "F-43m", "cell": {"a": 6.528}, "sites": [["Hf", "4a", 0, 0, 0], ["Pt", "4c", 0.25, 0.25, 0.25], ["Cu", "4d", 0.75, 0.75, 0.75], ["In", "4b", 0.5, 0.5, 0.5]]}}, "values": {"formation_energy_eV_per_atom": -0.623, "energy_above_hull_meV_per_atom": 38, "cohesive_energy_eV_per_atom": 5.21, "band_gap_eV": 0.0, "states_at_fermi_level_per_eV_per_atom": 0.34, "unenhanced_sommerfeld_coefficient_mJ_per_K2_per_mol_of_atoms": 0.8, "density_g_per_cm3": 13.51, "volume_Å3_per_atom": 16.96, "magnetic_order": "none", "formation_energy_with_spin_orbit_eV_per_atom": -0.617, "band_gap_with_spin_orbit_eV": 0.0, "states_at_fermi_level_with_spin_orbit_per_eV_per_atom": 0.34, "dimensions_of_bonding": 3, "is_polar": false, "nearest_neighbours_Å": {"Cu–In": 2.8, "Hf–Pt": 2.8, "Pt–In": 2.8}, "neighbours": {"Hf": "4 Pt at 2.80 Å, 4 Cu at 2.80 Å and 6 In at 3.24 Å", "Pt": "4 Hf at 2.80 Å, 4 In at 2.80 Å and 6 Cu at 3.24 Å", "Cu": "4 In at 2.80 Å, 4 Hf at 2.80 Å and 6 Pt at 3.24 Å", "In": "4 Pt at 2.80 Å, 4 Cu at 2.80 Å and 6 Hf at 3.24 Å"}, "lowest_mixture_of_other_formulas": [{"formula": "Hf2Pt2In", "space_group": "P4_2/mnm", "share_of_atoms": 0.556, "formation_energy_eV_per_atom": -1.033, "structure_is_by_analogy": true}, {"formula": "CuIn", "space_group": "P6/mmm", "share_of_atoms": 0.278, "formation_energy_eV_per_atom": -0.061, "structure_is_from": "Alexandria"}, {"formula": "HfPtCu4", "space_group": "F-43m", "share_of_atoms": 0.167, "formation_energy_eV_per_atom": -0.426, "structure_is_from": "Alexandria"}], "energy_above_that_mixture_meV_per_atom": 38}, "notes_on_the_results": {"notes": ["No lower state came from starting with parallel spins."]}, "run_times": {"relaxation_and_ground_state": ["The learned potential PET-MAD, first guess at the structure, which DFT may not use (4 atoms): 10 s on 4 vCPUs (Intel Xeon).", "r²SCAN single point, 4 runs (4 atoms): from 4 s (5×5×5 k-mesh, spin-polarised) to 8 s (8×8×8 k-mesh, spin-polarised, light settings) on 4 vCPUs (AMD EPYC), summing to 25 s.", "r²SCAN relaxation, 2 runs (4 atoms, 4 steps): 10 s (8×8×8 k-mesh) and 19 s (15×15×15 k-mesh) on 4 vCPUs (AMD EPYC).", "r²SCAN single point with band energies (4 atoms, 9×9×9 k-mesh, bands at 108 k-points): 11 s on 4 vCPUs (AMD EPYC).", "r²SCAN single point with density of states (4 atoms, 2,000 k-points): 12 s on 4 vCPUs (AMD EPYC).", "r²SCAN+SOC single point with density of states (4 atoms, 2,000 k-points): 14 s on 16 vCPUs (AMD EPYC).", "Together these used 9.5 vCPU-minutes."]}}